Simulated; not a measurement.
{"formula": "TiV2Rh", "space_group": "F-43m", "property": "orbital make-up of the electronic states", "method": {"name": "r²SCAN, with Löwdin's projections of the states", "program": "our DFT code", "known_error": "In our tests on 61 crystals, our DFT code and VASP agreed within 0.05 eV on a centre and 1 point on a share nine times in ten, but another choice of orbitals often changes a share by 10 to 60% of itself, and typically moves a centre by 0.1 eV, or by 0.3 for an early metal's d and 0.7 for a metal's p."}, "notes": ["Our DFT code projects the states on free atoms' orbitals, made orthogonal by Löwdin's method, and our own script averages over energy, so counts and shares are approximate.", "A shell's centre is the mean energy of the middle 80% of its filled states, over all its element's atoms, and its marks are the means around their 10% and 90% points. Its count includes its share of the bonds, so a formally empty shell has one too.", "Energies are from the Fermi level, and states are counted down to −12 eV, or −17 for Ti 3d and V 3d. A shell may have gaps between its marks, so its centre is a mean and needn't be a level. Weight in a distant band can pull a mark far out, and the centre too.", "Densities of states are of both spins, and are converged to about 5%, except beside narrow peaks and in dips. Those at the Fermi level are averaged over about 0.1 eV, so beside a steep edge they take in its tail.", "The rest of the states lies in shells that aren't named, such as most elements' outer s, or in no orbital, as between the atoms. Most metals' empty p shells aren't projected on, so their neighbours' counts and shares take in part of that weight.", "The remaining notes are on the crystal's structure and ground state.", "r²SCAN can give a metal moments that are too large, or that the real one lacks, and can choose the wrong order."], "values": {"filled_shells": {"Ti 3d": {"electrons_per_atom": 2.9, "centre_eV": -2.0, "lower_mark_eV": -4.2, "upper_mark_eV": -0.4}, "V 3d": {"electrons_per_atom": 3.9, "centre_eV": -1.54, "lower_mark_eV": -3.9, "upper_mark_eV": -0.4}, "Rh 4d": {"electrons_per_atom": 8.2, "centre_eV": -3.64, "lower_mark_eV": -4.4, "upper_mark_eV": -2.1}}, "states_at_the_fermi_level_per_eV_per_atom": 0.6, "mean_states_per_eV_per_atom_in_ranges_from_the_fermi_level": {"−1.5 to 0 eV": 1.31, "−0.3 to 0 eV": 0.81, "0 to 0.3 eV": 0.53, "0 to 1.5 eV": 1.08}, "shares_at_the_fermi_level_percent": {"V 3d": 55, "Ti 3d": 21, "Rh 4d": 11, "the rest": 13}, "states_at_the_fermi_level_per_eV_per_atom_of_its_element": {"Ti 3d": 0.5, "V 3d": 0.66, "Rh 4d": 0.27}}, "structure": {"cell": {"a": 6.095}, "sites": [["Ti", "4a", 0, 0, 0], ["V", "4b", 0.5, 0.5, 0.5], ["V", "4c", 0.25, 0.25, 0.25], ["Rh", "4d", 0.75, 0.75, 0.75]], "relaxed_in": "r²SCAN", "starting_structure": "a calculated one from the Open Quantum Materials Database"}, "ground_state": {"method": "r²SCAN", "program": "our DFT code", "energy_above_hull_meV_per_atom": 67, "magnetic_order": "ferrimagnetic"}, "notes_on_the_results": {"notes": ["Within 1.5 eV of the Fermi level the density of states, per eV and atom and averaged over about 0.1 eV, is highest (1.86) at −1.15 eV. It stays above half of that from −1.68 to −0.43 eV, which reaches beyond those 1.5 eV. Within 1.5 eV of the Fermi level it is lowest (0.51) at +0.10 eV."]}, "run_times": {"this_property": ["Our DFT code, r²SCAN single point with density of states (4 atoms, 10×10×10 k-mesh, 19×19×19 k-mesh for the density of states, spin-polarised): 33 s on 4 vCPUs (AMD EPYC)."]}}